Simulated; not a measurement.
{"formula": "NaCo2FeF8", "space_group": "Cmmm", "property": "altermagnetism and spin splitting", "method": {"name": "r²SCAN+U (U = 2.3 eV on Co and 2.5 eV on Fe)", "program": "dft", "known_error": "Its classing of a given order agreed with a second analysis for all 137 antiferromagnets in our tests, so it is as sure as the calculated order and structure."}, "notes": ["In the calculated order, spins are opposed in all of the Co–Co pairs at 3.18 Å and in none at 3.22 Å. The real crystal's pattern can be another.", "The remaining notes are on the crystal's structure and ground state.", "In our tests on five chlorides and bromides, the gap in r²SCAN with a U was up to 1.5 eV too narrow. We have tested no fluoride, whose gap may be several eV too narrow.", "r²SCAN+U can choose the wrong magnetic order, or give one to a crystal that really has none."], "values": {"is_altermagnet": false, "largest_spin_moment_within_a_sphere_μB": 4.07}, "structure": {"cell": {"a": 6.708, "b": 6.75, "c": 6.403}, "sites": [["Na", "2a", 0, 0, 0], ["Co", "4l", 0, 0.5, 0.2482], ["Fe", "2d", 0, 0, 0.5], ["F", "4i", 0, 0.3176, 0], ["F", "4j", 0, 0.2962, 0.5], ["F", "8o", 0.1987, 0, 0.2825]], "relaxed_in": "r²SCAN+U (U = 2.3 eV on Co and 2.5 eV on Fe)", "starting_structure": "a calculated one from the Alexandria database"}, "ground_state": {"method": "r²SCAN+U", "program": "dft", "energy_above_hull_meV_per_atom": 18, "magnetic_order": "antiferromagnetic"}, "notes_on_the_results": {"notes": ["It isn't an altermagnet, since a translation takes one spin's atoms to the other's, which makes the two spins' bands the same at every k-point. None of the orders that were searched is one."]}}